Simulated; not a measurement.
{"formula": "Sr2ZnH6", "space_group": "P-3m1", "property": "effective masses", "method": {"name": "r²SCAN without spin–orbit coupling or phonons, as the bare bands' conductivity masses, averaged over each edge's carriers at 300 K", "program": "The DFT code and BoltzTraP2 26.3.1", "known_error": "In our tests against HSE06 with spin–orbit coupling, r²SCAN's mean masses were 8% off for the electrons of 12 semiconductors and 13% off for the holes of nine, which were mostly too light."}, "notes": ["A carrier's mass is the harmonic mean over directions.", "The distance to the next band is the least at one k-point, among the states within 0.1 eV of the edge.", "The remaining notes are on the crystal's structure and ground state.", "The gap in r²SCAN is typically 20 to 30% too narrow, by our tests."], "structure": {"cell": {"a": 5.273, "c": 4.261}, "sites": [["Sr", "2d", "1/3", "2/3", 0.2571], ["Zn", "1a", 0, 0, 0], ["H", "6i", 0.1692, 0.8308, 0.7687]], "relaxed_in": "r²SCAN", "starting_structure": "a calculated one from the Alexandria database"}, "values": {"electron_mass_mₑ": 0.38, "electron_masses_by_direction_mₑ": {"in the ab plane": 0.31, "along c": 0.7}, "electron_density_of_states_mass_mₑ": 0.4, "effective_density_of_conduction_states_at_300_K_per_cm3": 6.3e+18, "conduction_bottom_at": "Γ", "distance_to_the_next_conduction_band_eV": 2.59, "hole_mass_mₑ": 0.44, "hole_masses_by_direction_mₑ": {"in the ab plane": 0.44, "along c": 0.45}, "hole_density_of_states_mass_mₑ": 1.0, "effective_density_of_valence_states_at_300_K_per_cm3": 2.7e+19, "valence_top_at": "M", "distance_to_the_next_valence_band_eV": 1.58}, "ground_state": {"method": "r²SCAN", "program": "dft", "energy_above_hull_meV_per_atom": 60, "magnetic_order": "none"}, "run_times": {"this_property": ["r²SCAN single point with band energies, 3 runs (9 atoms, 150 k-points): from 6 s (bands at 69 k-points) to 11 s (bands at 218 k-points) on 4 vCPUs (Intel Xeon), summing to 27 s.", "r²SCAN single point with band energies, 3 runs (9 atoms, 150 k-points): from 3 s (bands at 320 k-points) to 4 s (bands at 254 k-points) on 16 vCPUs, summing to 10 s.", "BoltzTraP2, band interpolation and Boltzmann transport (9 atoms, 3 bands, 653 irreducible k-points): 51 s on 4 vCPUs (AMD EPYC).", "Together these used 7.9 vCPU-minutes."]}}